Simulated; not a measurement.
{"formula": "MgNiSn4", "space_group": "I4/mcm", "property": "electric field gradients and quadrupole couplings", "method": {"name": "r²SCAN", "program": "our DFT code", "known_error": "In our tests on 74 crystals, 83 quadrupole couplings of various elements lay typically 10% from the measured ones, and within 25% four times in five, though small ones can be far off."}, "notes": ["The gradients are for atoms at rest. Vzz is the tensor's principal value of largest size. A coupling is the size of eQVzz/h, for the isotope's tabulated quadrupole moment Q (Stone, IAEA, INDC(NDS)-0833, 2021).", "Spin–orbit coupling is left out, which can move the gradients at and beside Sn. In our tests it moved some heavy elements' by next to nothing, and Bi's in Bi₂Se₃ by over half.", "The gradient at Ni is less sure than the known error says. In our repeats of gradients over 0.3 × 10²¹ V/m² that passed our other checks, our DFT code's and VASP's sizes differed by over a quarter at 17 of 48 sites of Ni and 12 of 44 of Ir, against 4% of all others.", "The remaining notes are on the crystal's structure and ground state.", "r²SCAN puts grey tin, the reference for Sn, about 0.1 eV per atom too far below white tin, the metal (against the real difference in Mehl et al., arXiv:2010.07168). So a metal's formation energy can be about 0.1 eV too high for each Sn atom, as our fit to measured intermetallics also finds, with a wide scatter. That changes its energy above the hull only where elemental Sn is a competing phase."], "caution": "Some of these results are doubtful; see the notes after them.", "values": {"sites": {"Mg": {"Vzz_1e21_V_per_m2": -0.64, "asymmetry": 0.0, "Vzz_axis": "along c (towards a neighbouring Ni)", "isotope": "25Mg", "quadrupole_coupling_size_MHz": 3.07, "highest_NQR_line_MHz": 0.92}, "Ni": {"Vzz_1e21_V_per_m2": -2.41, "asymmetry": 0.0, "isotope": "61Ni", "quadrupole_coupling_size_MHz": 9.45, "highest_NQR_line_MHz": 4.73}, "Sn": {"Vzz_1e21_V_per_m2": -4.35, "asymmetry": 0.59}}}, "structure": {"cell": {"a": 6.547, "c": 12.565}, "sites": [["Mg", "4c", 0, 0, 0], ["Ni", "4a", 0, 0, 0.25], ["Sn", "16l", 0.1627, 0.6627, 0.1456]], "relaxed_in": "r²SCAN", "starting_structure": "a calculated one from the Alexandria database"}, "ground_state": {"method": "r²SCAN", "program": "our DFT code", "energy_above_hull_meV_per_atom": 142, "magnetic_order": "none"}, "notes_on_the_results": {"notes": ["At Ni and Sn, a coarser mesh of k-points may change the gradient by up to a quarter, or by 0.04 × 10²¹ V/m² where it is small."]}, "run_times": {"this_property": ["Our DFT code, r²SCAN single point with electric field gradients (12 atoms, 800 k-points): 13 s on 16 vCPUs (AMD EPYC).", "Our DFT code, r²SCAN single point with electric field gradients (12 atoms, 392 k-points): 22 s on 4 vCPUs (AMD EPYC).", "Together these used 4.9 vCPU-minutes."]}}